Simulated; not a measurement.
{"formula": "NiCo3Cr8S16", "space_group": "R3m", "property": "effective masses", "method": {"name": "r²SCAN without spin–orbit coupling or phonons, as the bare bands' conductivity masses, averaged over each edge's carriers at 300 K", "program": "The DFT code and BoltzTraP2 26.3.1"}, "notes": ["A carrier's mass is the harmonic mean over directions.", "The distance to the next band is the least at one k-point, among the states within 0.1 eV of the edge.", "The moments are held in their order, which a real crystal may have lost at 300 K. Another order, even of nearly the same energy, can halve or double a heavy mass.", "Values are capped at 50 mₑ. A heavier mass is only rough, and the interpolation's noise can make it far too light.", "The calculated cell is nearly 4 copies of a smaller one. That folds the bands, so the next band can be the same one, brought from another wavevector.", "The remaining notes are on the crystal's structure and ground state.", "r²SCAN's large moments can open a gap in a chalcogenide or pnictide of Fe, Co or Ni that is really a metal, as FeSe is, though a real gap may also be over twice as wide.", "r²SCAN can choose the wrong magnetic order, or give one to a crystal that really has none."], "caution": "Some of these results are doubtful; see the notes after them.", "values": {"electron_mass_mₑ": 8.8, "electron_masses_by_direction_mₑ": {"in the ab plane": 5.9, "along c": "over 50"}, "electron_density_of_states_mass_mₑ": 9.1, "effective_density_of_conduction_states_at_300_K_per_cm3": 6.9e+20, "distance_to_the_next_conduction_band_of_its_spin_eV": 0.1, "hole_mass_mₑ": 5.8, "hole_masses_by_direction_mₑ": {"in the ab plane": 5.6, "along c": 6.1}, "hole_density_of_states_mass_mₑ": 10, "effective_density_of_valence_states_at_300_K_per_cm3": 8.3e+20, "distance_to_the_next_valence_band_of_its_spin_eV": 0.0}, "structure": {"cell": {"a": 6.99, "c": 34.375}, "sites": [["Ni", "3a", 0, 0, -0.001], ["Co", "3a", 0, 0, 0.1249], ["Co", "3a", 0, 0, 0.5], ["Co", "3a", 0, 0, 0.6249], ["Cr", "3a", 0, 0, 0.3139], ["Cr", "3a", 0, 0, 0.8124], ["Cr", "9b", 0.1657, 0.8343, 0.3959], ["Cr", "9b", 0.1671, 0.8329, 0.8957], ["S", "3a", 0, 0, 0.1911], ["S", "3a", 0, 0, 0.4337], ["S", "3a", 0, 0, 0.6913], ["S", "3a", 0, 0, 0.9328], ["S", "9b", 0.1551, 0.8449, 0.2699], ["S", "9b", 0.1556, 0.8444, 0.7695], ["S", "9b", 0.1738, 0.8262, 0.0231], ["S", "9b", 0.1771, 0.8229, 0.5221]], "relaxed_in": "r²SCAN", "starting_structure": "a calculated one from the Alexandria database"}, "ground_state": {"method": "r²SCAN", "program": "dft", "energy_above_hull_meV_per_atom": 5, "magnetic_order": "antiferromagnetic", "kind_of_order_is_decided_in_this_method": false}, "notes_on_the_results": {"notes": ["Electrons: 5.87 mₑ in the ab plane and 6900 along c, with a harmonic mean of 8.80. Their density-of-states mass, with all bands and valleys, is 9.07 mₑ. At the edge's own wavevector, the next band of its spin lies 0.17 eV higher. Among the states within 0.1 eV of the edge, that vertical distance falls to about 0.10 eV.", "Two bands of one spin meet at the valence top, to within 5 meV.", "The gap of these bands, 0.47 eV, is well under HSE06's, 1.67, but HSE06 can overstate the gaps of such compounds, so either may be the nearer.", "The real crystal may be a metal, without these band edges.", "The remaining notes are on the crystal's structure and ground state.", "The magnetic order is undecided, since the lowest states are too close to rank with confidence."], "on_the_method": {"known_error": "We have no test on magnets or on bands as narrow as its electrons' and holes', whose masses depend strongly on the functional, and whose real carriers often hop as small polarons."}}, "run_times": {"this_property": ["r²SCAN single point with band energies, 8 runs (56 atoms, 49 k-points, spin-polarised): from 34 s (bands at 1 k-point) to 8.8 min (bands at 160 k-points) on 16 vCPUs (AMD EPYC), summing to 42 min.", "BoltzTraP2, band interpolation and Boltzmann transport (56 atoms, 22 bands, 170 irreducible k-points): 5 s on 4 vCPUs (Intel Xeon).", "Together these used 11 vCPU-hours."]}}